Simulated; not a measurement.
{"formula": "La3ONS2", "space_group": "C2/m", "property": "point defect", "of": {"defect": "F on S's site", "site": ["S", "4i", 0.369, 0, 0.5235]}, "method": {"name": "HSE06 supercell at one k-point, with the atoms held where r²SCAN left them after a search in PBEsol, and corrected for its size", "program": "VASP 6.6.1, with our DFT code for the band gap and the permittivities, and pydefect 0.10.1 for the correction"}, "notes": ["Charges from +1 to −1 were calculated, in a supercell of 56 atoms whose images lie 10.0 Å apart. There, at one mean-value k-point, away from Γ, VASP relaxed eleven defect structures with PBEsol, and then, with r²SCAN, the best at each charge that the defect held. A relaxation stops, often at its first step in the second functional, once it is predicted to gain under 4 meV more in the first or 8 meV in the second, and that gain is counted. One that runs out of steps may have up to 50 meV left. The size correction (after Kumagai and Oba) uses a static permittivity of 15.0 to 19.7 by axis. Of two sites it is on the one that is lowest at a charge of +1, by 0.01 eV in PBEsol. Its other charges were started only there, and on another site its levels may differ.", "Only the nearest neighbours are listed, so longer bonds may be left out.", "The remaining notes are on the crystal's structure and ground state.", "The gap in r²SCAN is typically 20 to 30% too narrow, by our tests."], "caution": "Some of these results are doubtful; see the notes after them.", "structure": {"cell": {"a": 15.88, "b": 4.091, "c": 10.07, "beta": 97.78}, "sites": [["La", "4i", 0.0447, 0, 0.2696], ["La", "4i", 0.2014, 0, 0.6706], ["La", "4i", 0.3854, 0, 0.0481], ["O", "4i", 0.4663, 0, 0.8565], ["N", "4i", 0.1013, 0, 0.8105], ["S", "4i", 0.2108, 0, 0.1552], ["S", "4i", 0.369, 0, 0.5235]], "relaxed_in": "r²SCAN", "starting_structure": "a calculated one, made by putting other elements into a structure from the Materials Project or the Crystallography Open Database and relaxing it with the learned potential PET-OMat"}, "values": {"host_band_gap_eV": 2.93, "stable_charges": [1, 0], "further_charges_may_be_stable": true, "transition_levels": [{"charges": "+1/0", "above_valence_band_eV": null, "below_conduction_band_eV": null}]}, "ground_state": {"method": "r²SCAN", "program": "our DFT code", "energy_above_hull_meV_per_atom": 4, "magnetic_order": "none"}, "notes_on_the_results": {"notes": ["VASP then ran HSE06 on two of the defect's structures and on the perfect cell, with the atoms held. Those are the states that were stable in r²SCAN or might become so, and the hybrid hasn't tested any other charge. The valence-band top is the perfect cell's highest level, moved by r²SCAN's step from its k-point to the true top, and the gap of 2.9 eV is HSE06's by our DFT code.", "As the Fermi level rises through the gap, the defect's charge goes from +1 to 0. (+1/0) isn't settled: at a charge of 0, the search for a trapped electron found only one that has at most a quarter of its orbital on any one atom, and whose depth this method can't give. It isn't known whether the defect can turn negative.", "Counting from the valence-band top, the study from r²SCAN's energies, in the same gap, has (+1/0) not settled.", "At a charge of +1, it has 3 La at 2.50 to 2.99 Å, where S had 5 La at 2.94 to 3.22 Å and 1 O at 3.50 Å (of which 2 La are now 3.71 Å away and 1 O is now 4.03 Å away), and lies 0.7 Å off the site.", "In HSE06 some of the charge is in a band at a charge of 0, so that state is left out.", "Much of the conduction-band bottom lies on La, whose 4f levels r²SCAN misplaces, so the defect's levels are less sure than usual. At a charge of −1 the extra electrons spread widely from each of the search's usual starting structures that settled in PBEsol, whose conduction band lies too low. So four distorted starting structures were relaxed again at a k-point where that band lies 0.07 eV higher. None gave a settled structure with those electrons localised in the gap. A DX centre isn't ruled out.", "These further numbers aren't settled. A state at a charge of 0 isn't counted, since some of the charge is in a band. If it is counted, then by HSE06's own states, at +1 and 0, (+1/0) lies 0.07 eV inside the conduction band. The energy of an electron in a wide orbital depends on the cell. At its one k-point, the perfect crystal's lowest empty level lies 0.33 eV above the conduction-band bottom, and the electron gains up to 0.10 eV by exchange with itself.", "HSE06 often makes so wide a gap too narrow, by a few tenths of an eV or, in the widest, by over 2 eV, so levels may lie further from one edge or both than is given, and one just inside the true gap may be missed."], "on_the_method": {"known_error": "Twenty donors' levels were 0.13 eV from measured ones on average, but the eight deeper than 0.1 eV were 0.3 off and the worst 1.2."}}, "run_times": {"this_property": ["Our DFT code, r²SCAN single point (14 atoms, 36 k-points): 15 s on 4 vCPUs (Intel Xeon).", "Our DFT code, HSE06 single point with band energies (14 atoms, 36 k-points, bands at 3 k-points): 3.4 min on 16 vCPUs (Intel Xeon).", "Our DFT code, r²SCAN single point with band energies (14 atoms, 60 k-points, bands at 4 k-points): 25 s on 4 vCPUs (Intel Xeon).", "Our DFT code, r²SCAN DFPT Γ-point phonons, permittivity and Born charges with their ground state (14 atoms, 60 k-points, further k-points of its own for the field's response): 52 s on 16 vCPUs (AMD EPYC).", "pydefect, finite-size charge corrections, 14 runs: 2 to 4 s each on 4 vCPUs, summing to 33 s.", "Its runs, timed or not, include those on the perfect crystal, and the semilocal search for the defect's structures."]}}